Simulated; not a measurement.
{"conductor": "Rh (fcc)", "boundary": "Σ5 (210)[001] symmetric tilt boundary", "disorientation_deg": 36.9, "guest": "Mg", "series": ["The resistance that guests add to the Σ5 (210)[001] symmetric tilt boundary of Rh (fcc)", "The resistance that Mg adds to conductors' grain boundaries"], "method": "Landauer transmission at zero bias between two semi-infinite perfect crystals, from plane-wave PAW DFT in our DFT code, in r²SCAN, PBEsol and LAK (the meta-GGA of Lebeda, Aschebrock and Kümmel), all on one structure. The junction's potential comes from a slab of 59 atoms, with about 15 Å or more of each crystal, k-points that span 38 Å or more, a Gaussian smearing of 0.1 eV and no search for lower electronic states. Each crystal's potential comes from a bulk run of its own. The plane waves fade out smoothly around 450 eV in r²SCAN, 360 eV in PBEsol and 570 eV in LAK. The conductance per area, G, is averaged over the electrons' energies at 300 K, with the atoms at rest, and is summed over 863 inequivalent k-points in r²SCAN, which the program refined. With G₁ and G₂ the perfect crystals' ballistic conductances, the specific resistance is 1/G − (1/G₁ + 1/G₂)/2, a formula that takes the arriving electrons' directions to be randomised. 1 fΩ m² is 10⁻¹⁵ Ω m². Those sizes and methods are of the cell with 6.19 guests per nm². The clean boundary has the same cutoffs, in its own repeat.", "structure_found_by": "The clean boundary is flat, ordered and at 0 K. 1,798 trials on interatomic potentials, ranked by the learned potential PET-MAD, proposed its forms. r²SCAN relaxed the best in a periodic bicrystal, whose boundaries are about 13 Å apart, and this is the lowest that ended soundly, or the simplest that ties with it. It was then set between two perfect crystals at r²SCAN's lattice, which were held at the offset of that bicrystal's grains, and r²SCAN relaxed the 20 Å between them again, in a slab with about 7 Å or more of each. At 1.24 guests per nm², a learned potential proposed the guest's sites, r²SCAN relaxed 7 of them, and the lowest sound one was taken. Each denser cell starts from that site in a smaller repeat, with no new search, so it needn't be the lowest form at its coverage, and whether it would form wasn't calculated. Every cell was relaxed as a bicrystal with guests at one of its two boundaries, whose grains could part and slide, and then between perfect crystals as the clean one was. The guests are an ordered array, and not a random one. The dilute guest had no moment over 0.1 μB, so no cell has spin.", "tests": "On 15 ordered grain boundaries in 11 conductors, 25 Å of each crystal in the slab changed the resistance by at most 0.5%. Relaxing a region about 10 Å thicker around each of those boundaries changed its resistance by at most 2%. As a second code, SIESTA with TBtrans repeated 200 of our smaller ordered boundaries in PBEsol, on the same structures and by the same formula. Of those, 95 had a guest, and 183 were drawn at random. It gave no result on 2 more. Our DFT code's whole resistance differed from SIESTA's by a median 1.3%, and by at most 20%. In seven null tests, in which the guest was the host's own atom in a shaken supercell, the resistance came within 1.5% of the clean boundary's, and our margin for a real change is twice that. Without the refined run, what the guests add in the main method moved by a median 0.2% of the clean boundary's resistance, and by at most 3%, in 51 cells of 19 cases. A null test at copper's coherent twin was then 3.6% off, so without that run the margin is 7% at a boundary that reflects under a tenth.", "lab_check": "We found no usable measurement of what a known amount of an impurity adds to a boundary's resistance. On elemental metals' clean boundaries this method missed its lab check, as in earlier studies, since real polycrystals resisted up to several times as much.", "the_dilute_site": {"about": "In r²SCAN, PBEsol and RPBE, on r²SCAN's structures, scaled to each method's lattice, at a fixed length and at 0 K. A negative energy favours the boundary over the guest's lowest site in the bulk. In 20 tests, twice the area moved such an energy by about 0.04 eV on average (3 to 6% of the mean size), and by 0.2 eV at most. The lab check above isn't of these energies.", "sort": "in place of Rh", "distance_from_the_boundary's_plane_A": 0.04, "segregation_energy_eV": {"r²SCAN": -0.43, "PBEsol": -0.53, "RPBE": -0.47}}, "by_coverage": [{"guests_per_nm2": 1.24, "guests'_spacing_along_their_rows_and_between_those_A": [8.5, 9.5], "doubts": ["Some of these results are doubtful; see the notes after them."], "results": {"r²SCAN": {"specific_resistance_fOhm_m2": 0.373, "conductance_per_fOhm_m2": 1.254, "perfect_crystal's_ballistic_conductance_per_fOhm_m2": 2.36, "percent_of_channels_reflected": 46.8, "program's_estimate_of_the_k_sum's_error_in_the_conductance_percent": 0.8}, "PBEsol": {"specific_resistance_fOhm_m2": 0.379, "conductance_per_fOhm_m2": 1.24, "perfect_crystal's_ballistic_conductance_per_fOhm_m2": 2.34, "percent_of_channels_reflected": 47.0, "program's_estimate_of_the_k_sum's_error_in_the_conductance_percent": 0.8}, "LAK": {"specific_resistance_fOhm_m2": 0.368, "conductance_per_fOhm_m2": 1.266, "perfect_crystal's_ballistic_conductance_per_fOhm_m2": 2.37, "percent_of_channels_reflected": 46.6, "program's_estimate_of_the_k_sum's_error_in_the_conductance_percent": 0.7}}, "clean_boundary's_specific_resistance_fOhm_m2": {"r²SCAN": 0.309, "PBEsol": 0.317, "LAK": 0.302}, "added_resistance_fOhm_m2": {"r²SCAN": 0.065, "PBEsol": 0.061, "LAK": 0.067}, "added_as_percent_of_the_clean": {"r²SCAN": 21, "PBEsol": 19, "LAK": 22}, "agreement": "All 3 methods with a value have it raise the resistance, by 19% to 22%.", "in_r²SCAN": {"guest's_neighbours_within_1.25_times_its_shortest_bonds_A": {"Rh": [2.82, 2.82, 2.83, 2.83, 2.84, 2.84, 2.84, 2.84, 2.84, 2.84, 2.86, 2.86]}, "widening_over_the_clean_boundary_A": 0.03, "grains'_slide_from_the_start_A": 0.05, "largest_change_in_a_distance_under_3.5_A_from_the_start_A": 0.02, "guest's_Bader_charge_e": 1.61}, "notes_on_the_results": {"doubts": ["In r²SCAN and PBEsol and LAK this cell or the clean one lacks the second, refined self-consistent run, so their difference is less sure.", "In the transmission's longer slab r²SCAN leaves a force of 0.10 eV/Å on a relaxed atom."]}}, {"guests_per_nm2": 3.1, "guests'_spacing_along_their_rows_and_between_those_A": [4.7, 6.9], "doubts": ["Some of these results are doubtful; see the notes after them."], "results": {"r²SCAN": {"specific_resistance_fOhm_m2": 0.465, "conductance_per_fOhm_m2": 1.125, "perfect_crystal's_ballistic_conductance_per_fOhm_m2": 2.36, "percent_of_channels_reflected": 52.3, "program's_estimate_of_the_k_sum's_error_in_the_conductance_percent": 0.8}, "PBEsol": {"specific_resistance_fOhm_m2": 0.467, "conductance_per_fOhm_m2": 1.118, "perfect_crystal's_ballistic_conductance_per_fOhm_m2": 2.34, "percent_of_channels_reflected": 52.3, "program's_estimate_of_the_k_sum's_error_in_the_conductance_percent": 0.8}, "LAK": {"specific_resistance_fOhm_m2": 0.46, "conductance_per_fOhm_m2": 1.134, "perfect_crystal's_ballistic_conductance_per_fOhm_m2": 2.37, "percent_of_channels_reflected": 52.2, "program's_estimate_of_the_k_sum's_error_in_the_conductance_percent": 0.8}}, "clean_boundary's_specific_resistance_fOhm_m2": {"r²SCAN": 0.309, "PBEsol": 0.317, "LAK": 0.302}, "added_resistance_fOhm_m2": {"r²SCAN": 0.156, "PBEsol": 0.15, "LAK": 0.158}, "added_as_percent_of_the_clean": {"r²SCAN": 50, "PBEsol": 47, "LAK": 52}, "agreement": "All 3 methods with a value have it raise the resistance, by 47% to 52%.", "in_r²SCAN": {"guest's_neighbours_within_1.25_times_its_shortest_bonds_A": {"Rh": [2.82, 2.83, 2.83, 2.83, 2.83, 2.83, 2.84, 2.84, 2.86, 2.86, 2.87, 2.87]}, "widening_over_the_clean_boundary_A": 0.08, "grains'_slide_from_the_start_A": 0.06, "largest_change_in_a_distance_under_3.5_A_from_the_start_A": 0.07, "guest's_Bader_charge_e": 1.61}, "notes_on_the_results": {"doubts": ["In r²SCAN and PBEsol and LAK this cell or the clean one lacks the second, refined self-consistent run, so their difference is less sure.", "In the transmission's longer slab r²SCAN leaves a force of 0.11 eV/Å on a relaxed atom."]}}, {"guests_per_nm2": 6.19, "guests'_spacing_along_their_rows_and_between_those_A": [3.8, 4.3], "doubts": ["Some of these results are doubtful; see the notes after them."], "results": {"r²SCAN": {"specific_resistance_fOhm_m2": 0.593, "conductance_per_fOhm_m2": 0.983, "perfect_crystal's_ballistic_conductance_per_fOhm_m2": 2.36, "percent_of_channels_reflected": 58.3, "program's_estimate_of_the_k_sum's_error_in_the_conductance_percent": 0.7}, "PBEsol": {"specific_resistance_fOhm_m2": 0.591, "conductance_per_fOhm_m2": 0.9825, "perfect_crystal's_ballistic_conductance_per_fOhm_m2": 2.34, "percent_of_channels_reflected": 58.0, "program's_estimate_of_the_k_sum's_error_in_the_conductance_percent": 0.7}, "LAK": {"specific_resistance_fOhm_m2": 0.596, "conductance_per_fOhm_m2": 0.9827, "perfect_crystal's_ballistic_conductance_per_fOhm_m2": 2.37, "percent_of_channels_reflected": 58.6, "program's_estimate_of_the_k_sum's_error_in_the_conductance_percent": 0.8}}, "clean_boundary's_specific_resistance_fOhm_m2": {"r²SCAN": 0.309, "PBEsol": 0.317, "LAK": 0.302}, "added_resistance_fOhm_m2": {"r²SCAN": 0.284, "PBEsol": 0.273, "LAK": 0.295}, "added_as_percent_of_the_clean": {"r²SCAN": 92, "PBEsol": 86, "LAK": 98}, "agreement": "All 3 methods with a value have it raise the resistance, by 86% to 98%.", "in_r²SCAN": {"guest's_neighbours_within_1.25_times_its_shortest_bonds_A": {"Rh": [2.79, 2.8, 2.83, 2.83, 2.83, 2.83, 2.89, 2.89, 2.89, 2.89, 2.91, 2.91]}, "widening_over_the_clean_boundary_A": 0.17, "grains'_slide_from_the_start_A": 0.05, "largest_change_in_a_distance_under_3.5_A_from_the_start_A": 0.1, "guest's_Bader_charge_e": 1.6}, "notes_on_the_results": {"doubts": ["In r²SCAN and PBEsol and LAK this cell or the clean one lacks the second, refined self-consistent run, so their difference is less sure."]}}], "the_boundary": {"about": "In r²SCAN, for the clean boundary in the periodic bicrystal. A bond joins atoms within 3.24 Å. An atom is disturbed if its neighbours lie, as a root mean square, over a tenth of the shortest bond from their places in either grain.", "lattice_constants_A": [3.801, 3.801, 3.801], "energy_J_m2": 1.457, "excess_volume_A3_per_A2": 0.38, "repeat's_area_A2": 16.1, "the_boundary's_plane_is": "no mirror or glide plane", "disturbed_atoms_per_nm2": 31.0, "net_bonds_missing_per_nm2": 18.6, "shortest_distances_A": {"bicrystal": {"Rh–Rh": 2.37}, "bulk": {"Rh–Rh": 2.69}}}, "structure_at_6.19_guests_per_nm2": {"guest's_place_among_the_atoms_between_counted_from_0": 11, "repeat_in_the_plane_A": [[3.8006, 0.0, 0.0], [-1.9003, 4.2492, 0.0]], "lower_crystal": {"fills_the_heights_below_A": 3.119, "vectors_A": [[-3.8006, 0.0, 0.0], [-1.9003, -4.2492, 0.0], [-1.9003, -1.6997, 0.8498]], "atoms_A": [["Rh", 0.949, 3.454, 6.943]]}, "atoms_between_A": [["Rh", 0.949, 1.762, 3.537], ["Rh", 2.849, 0.056, 4.39], ["Rh", -0.952, 2.601, 5.245], ["Rh", 0.949, 0.91, 6.087], ["Rh", 0.949, 3.461, 6.917], ["Rh", 2.849, 1.756, 7.797], ["Rh", 0.949, 0.059, 8.642], ["Rh", 0.949, 2.615, 9.459], ["Rh", 2.849, 0.899, 10.396], ["Rh", -0.952, 3.411, 11.16], ["Rh", 0.949, 1.734, 11.969], ["Mg", 2.849, 0.011, 13.165], ["Rh", 0.949, 1.732, 14.361], ["Rh", -0.952, 3.409, 15.17], ["Rh", 2.849, 0.897, 15.933], ["Rh", 0.949, 2.612, 16.871], ["Rh", 0.949, 0.057, 17.688], ["Rh", 2.849, 1.752, 18.533], ["Rh", 0.949, 3.458, 19.413], ["Rh", 0.949, 0.906, 20.243], ["Rh", -0.952, 2.597, 21.084], ["Rh", 2.849, 0.051, 21.94], ["Rh", 0.949, 1.757, 22.793]], "upper_crystal": {"fills_the_heights_above_A": 23.211, "vectors_A": [[3.8006, 0.0, 0.0], [1.9003, 4.2492, 0.0], [1.9003, 1.6997, 0.8498]], "atoms_A": [["Rh", 0.949, 0.898, 20.237]]}}, "run_times": ["r²SCAN relaxation between two leads, in our DFT code, 2 runs (39 atoms): 35 to 138 s each on 16 vCPUs (AMD EPYC).", "r²SCAN relaxation of a bicrystal and its third vector, in our DFT code (150 atoms): 208 s on 32 vCPUs (AMD EPYC).", "r²SCAN relaxation of a bicrystal and its third vector, in our DFT code (150 atoms): 17 s on one H200.", "r²SCAN relaxation between two leads, in our DFT code, 2 runs (78 to 195 atoms): 75 to 435 s each on 32 vCPUs (AMD EPYC).", "r²SCAN transmission in our DFT code (295 atoms): 452 s on one H100.", "PBEsol transmission in our DFT code (295 atoms): 357 s on one H100.", "LAK transmission in our DFT code (295 atoms): 535 s on one H100.", "r²SCAN transmission in our DFT code, 2 runs (59 atoms): 372 to 1,127 s each on 16 vCPUs (AMD EPYC, Intel Xeon).", "PBEsol transmission in our DFT code, 2 runs (59 atoms): 280 to 500 s each on 16 vCPUs (AMD EPYC).", "LAK transmission in our DFT code, 2 runs (59 atoms): 400 to 695 s each on 16 vCPUs (AMD EPYC).", "r²SCAN relaxation of a bicrystal and its third vector, in our DFT code, 4 runs (30 to 60 atoms): 33 to 123 s each on 16 vCPUs (AMD EPYC).", "r²SCAN transmission in our DFT code (118 atoms): 2,051 s on 32 vCPUs (Intel Xeon).", "PBEsol transmission in our DFT code (118 atoms): 2,170 s on 32 vCPUs (Intel Xeon).", "LAK transmission in our DFT code (118 atoms): 849 s on 32 vCPUs (AMD EPYC)."]}